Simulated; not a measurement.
{"formula": "Mn2NiSb6", "space_group": "P-31m", "property": "relaxed structure and formation energy", "method": {"name": "r²SCAN", "program": "dft", "known_error": "On magnetic metals in our tests, it missed measured formation enthalpies by 0.08 eV per atom and volumes by 2% on average. Its competing phases and elements may have used any of our builds. Put on one zero, their energies agreed within 0.13 meV per atom in nine of ten, but about one magnetic run in fifty ended in another state."}, "notes": ["A learned potential took the relaxation's first steps, and DFT finished it. No distortion of lower symmetry was looked for, except any that an order of spins or orbitals brings, so the crystal may be unstable against one.", "The values with spin–orbit coupling rest on a further run, with no atom moved and the spins started along c. All the others leave it out.", "The hull is built from a list of measured and predicted phases of these elements, in the same method. Most of those were relaxed by a learned potential and then loosely by DFT, which in a few left the potential's cell as it was.", "In our tests the cohesive energies of 22 transition metals missed by 0.4 eV per atom on average, and a compound carries its elements' errors in proportion.", "The states at the Fermi level are averaged over about 0.1 eV.", "Our list of phases has no other structure of this formula, so none was compared.", "r²SCAN can give a metal moments that are too large, or that the real one lacks, and can choose the wrong order."], "values": {"formation_energy_eV_per_atom": -0.034, "energy_above_hull_meV_per_atom": 144, "cohesive_energy_eV_per_atom": 2.97, "band_gap_eV": 0.0, "states_at_fermi_level_per_eV_per_atom": 0.43, "unenhanced_sommerfeld_coefficient_mJ_per_K2_per_mol_of_atoms": 1.01, "density_g_per_cm3": 7.11, "volume_Å3_per_atom": 23.35, "magnetic_order": "antiferromagnetic", "kind_of_order_is_decided_in_this_method": true, "net_moment_μB_per_formula_unit": 0.0, "formation_energy_with_spin_orbit_eV_per_atom": -0.033, "band_gap_with_spin_orbit_eV": 0.0, "states_at_fermi_level_with_spin_orbit_per_eV_per_atom": 0.42, "dimensions_of_bonding": 3, "is_polar": false, "nearest_neighbours_Å": {"Ni–Sb": 2.61, "Mn–Sb": 2.68}, "neighbours": {"Mn": "6 Sb at 2.68 Å [octahedron, angles 88 to 95°]", "Ni": "6 Sb at 2.61 Å [octahedron, angles 78 to 102°]", "Sb": "1 Ni at 2.61 Å, 2 Mn at 2.68 Å and 1 Sb at 3.02 Å"}, "shortest_distances_of_other_pairs_Å": {"Mn–Mn": 3.85}, "lowest_mixture_of_other_formulas": [{"formula": "Sb", "share_of_atoms": 0.444}, {"formula": "MnNiSb", "space_group": "F-43m", "share_of_atoms": 0.333, "formation_energy_eV_per_atom": -0.38, "structure_is_from": "the Materials Project"}, {"formula": "MnSb", "space_group": "P6_3/mmc", "share_of_atoms": 0.222, "formation_energy_eV_per_atom": -0.235, "structure_is_from": "the Materials Project"}], "energy_above_that_mixture_meV_per_atom": 144}, "structure": {"cell": {"a": 6.677, "c": 5.443}, "sites": [["Mn", "2c", "1/3", "2/3", 0], ["Ni", "1b", 0, 0, 0.5], ["Sb", "6k", 0.3516, 0, 0.2911]], "relaxed_in": "r²SCAN", "before_relaxation": {"source": "a calculated one from the Alexandria database", "space_group": "P-31m", "cell": {"a": 6.484, "c": 5.598}, "sites": [["Mn", "2c", "1/3", "2/3", 0], ["Ni", "1b", 0, 0, 0.5], ["Sb", "6k", 0.3534, 0, 0.2812]]}}, "notes_on_the_results": {"notes": ["The formation energy is relative to antiferromagnetic δ-Mn (lower in r²SCAN than its usual form), ferromagnetic fcc Ni and rhombohedral Sb."]}, "run_times": {"relaxation_and_ground_state": ["The learned potential PET-OMat, first guess at the structure, which DFT may not use (9 atoms): 11 s on 4 vCPUs (AMD EPYC).", "r²SCAN single point, 4 runs (9 atoms, spin-polarised): from 12 s (4×4×4 k-mesh) to 16 s (252 k-points, light settings) on 4 vCPUs (AMD EPYC), summing to 54 s.", "r²SCAN single point, 8 runs (spin-polarised): from 13 s to 25 s (both of those: 18 atoms, 144 k-points, light settings) on 16 vCPUs, summing to 2.6 min.", "r²SCAN relaxation, 3 runs (spin-polarised): from 22 s (9 atoms, 252 k-points, 6 steps) to 46 s (18 atoms, 144 k-points, 6 steps) on 16 vCPUs, summing to 99 s.", "r²SCAN single point with band energies (18 atoms, 320 k-points, bands at 72 k-points, spin-polarised): 37 s on 16 vCPUs (AMD EPYC).", "r²SCAN single point with density of states (18 atoms, 48 k-points, 384-point k-mesh for the density of states, spin-polarised): 17 s on 16 vCPUs (AMD EPYC).", "r²SCAN+SOC single point with density of states (18 atoms, 48 k-points, 384-point k-mesh for the density of states): 72 s on 16 vCPUs (Intel Xeon).", "Together these used 1.8 vCPU-hours."]}}